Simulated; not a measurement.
{"film": "amorphous InGaZnO₄ of low density (4.75 g/cm³)", "defect": "one H in an oxygen vacancy", "method": "Plane-wave PAW DFT in VASP 6.6.1, with the potentials In_d, Ga_d_GW, Zn, O and H, at 450 eV, in a periodic amorphous cell of about 72 metal atoms, made self-consistent at the one k-point (¼, ¼, ¼). Each run begins with a rough one in PBEsol, which in a charged cell gives a BRMIX warning, as it starts from neutral atoms. Every run is a single point at a structure that r²SCAN relaxed in our DFT code, in a cell that a learned potential had quenched. A defect's structure is a minimum from a search about one site. It needn't be the lowest there, nor its charge the stable one. The cell has one defect for about 100 O, and a uniform background cancels any charge. Its O are matched to the perfect film's by the least movement, which also names any vacant site, and a distance from the defect is from the nearest of that site and its H. r²SCAN and LAK are meta-GGAs, and HSE06 is a screened hybrid. A quadrupole coupling, as NMR sees it, is C_Q = eQV_zz/h, where V_zz is the largest principal value in size of the electric field gradient at the nucleus, with the atoms at rest and no spin. η is that tensor's asymmetry, from 0 to 1, and near 1 the sign of C_Q means little. Q is 2.85783 for ²H, −25.58 for ¹⁷O, 772 for ¹¹⁵In, 107 for ⁷¹Ga and 122 for ⁶⁷Zn, in mb (Pyykkö, Mol. Phys. 116, 1328, 2018), the last good to 8%. The cores are frozen, so their polarisation is left out. The atoms described are any H, any hydroxyl's O, the nearest metal to any H on metal and, where electrons are trapped, the nearby metal or pair of metals whose spheres gain most s electrons in r²SCAN. Beside an H, those must also match the metals that hold the electrons in our DFT code. If that leaves no O or no metal, the most changed one is added, which is that within 4 Å whose 1s level the defect moves most, up or down. In, Ga and Zn count as bonded to O within 2.65, 2.35 and 2.5 Å, and to H within 2.45, 2.2 and 2.25, and H to O within 1.3.", "film's_making": "The film is modelled by 8 cubic, periodic and stoichiometric cells of 168 atoms, with no surface and no hydrogen of their own. A learned potential cooled each from a melt, at 10 K/ps from 1,900 to 700 K, in a swollen box that it then released, which left it less dense, with wider voids. r²SCAN relaxed the cells to zero pressure, though a cube keeps a shear stress of about 1 GPa, and aged them: it put a vacancy (neutral, and +2) or a proton at each O, or a hydride beside each metal atom, relaxed, undid that and relaxed again, and kept any form that was over 0.04 eV lower with no O–O or metal–metal bond. A wider search can still find lower ones. A sputtered or ALD film isn't made so, and its structure may differ.", "known_errors": "Against PySCF's r²SCAN with all electrons in 11 small molecules, the gradients at In, Ga and Zn were on average 10 to 12% too small with the usual potentials, and 2 to 4% with semicore ones, which free the next s and p shells. With either they were about 4% too small at O, and 3% too large at H. In four cells of amorphous InGaZnO₄, semicore potentials raised In's by 10%, Ga's by 9% and Zn's by 4%. No value here is corrected for that. In five defects' cells with the usual potentials, a cutoff of 600 eV or four k-points moved an element's in r²SCAN by under 1% on average. No larger cell was tried, and no second code has repeated a film.", "lab_check": "Against seven measured couplings of Zn, Ga and O in crystalline oxides and hydroxides, r²SCAN's median miss was 20%, which misses our bar of 15%, LAK's 20% and HSE06's 18%. r²SCAN's were 20 to 26% too small at three Ga, 43% at the one Zn, and up to 17% too large at three O. With semicore potentials, which we tried afterwards, its median miss was 18%. We found none at In or H, or in a film.", "series": "Quadrupole couplings: single H atoms in oxygen vacancies in amorphous InGaZnO₄ of low density (4.75 g/cm³)", "cell": {"name": "cell 2, site 135", "atoms_with_no_defect": "In24 Ga24 Zn24 O96", "side_Å": 13.91, "film's_density_g/cm³": 4.75}, "charge": "+1", "hydrogen_is": "H on metal", "metals_about_the_vacant_site_in_the_perfect_film": "GaZn2", "atoms_within_4_Å_of_the_defect_or_described_below,_by_their_numbers_in_this_cell,_xyz_in_Å": "the vacant site: 0.37 0.14 0.14; H 167: 0.00 0.00 0.00; Ga 38: 0.01 0.43 -1.57; Zn 59: -1.37 0.12 1.37; O 75: -1.52 -0.47 -2.24; Zn 55: 2.74 1.52 0.82; O 79: 1.47 2.75 0.06; O 120: -2.63 -1.09 0.61; O 99: 1.60 0.76 -2.46; O 80: -0.45 2.20 -1.95; O 138: -1.57 2.02 1.57; In 9: -0.62 3.07 -0.02; Ga 47: -2.54 -1.64 -1.22; O 88: 2.97 0.25 2.33; O 147: 3.78 0.48 -0.45; O 90: -1.32 -0.18 3.24; O 130: -1.86 -3.24 -0.74; Ga 37: 3.44 0.79 -2.23; Ga 25: 1.20 2.64 -2.82; O 162: -0.52 -2.98 2.61", "nuclei": [{"nucleus": "²H of atom 167", "is": "an H on metal", "neighbours_(and_how_many_O_each_metal_has)": "Ga at 1.63 Å (3 O), Zn at 1.94 Å (3 O); nearest O at 2.74 and 2.92 Å", "C_Q_MHz": {"r²SCAN": 0.067, "LAK": 0.069, "HSE06": 0.069}, "η": {"r²SCAN": 0.14, "LAK": 0.14, "HSE06": 0.15}}, {"nucleus": "¹⁷O of atom 138", "is": "the most changed O within 4 Å", "neighbours_(and_how_many_O_each_metal_has)": "Zn at 1.92 Å (3 O), Zn at 2.02 Å (4 O), Zn at 2.11 Å (4 O), In at 2.12 Å (5 O)", "from_the_defect_Å": 3.0, "in_the_perfect_film": "Zn at 1.97 Å (4 O), Zn at 2.02 Å (4 O), Zn at 2.05 Å (4 O), In at 2.12 Å (5 O)", "moved_from_there_Å": 0.06, "in_the_perfect_film_in_r²SCAN": {"C_Q_MHz": -2.26, "η": 0.68}, "C_Q_MHz": {"r²SCAN": -1.66, "LAK": -1.55, "HSE06": -1.82}, "η": {"r²SCAN": 0.68, "LAK": 0.66, "HSE06": 0.64}}, {"nucleus": "⁷¹Ga of atom 38", "is": "the nearest metal to an H on metal", "neighbours": "O at 1.85, 1.87 and 1.89 Å; H at 1.63 Å; nearest metal Ga at 2.81 Å", "from_the_defect_Å": 1.63, "in_the_perfect_film": "O at 1.80, 1.86, 1.89 and 1.90 Å; nearest metal Ga at 2.79 Å", "moved_from_there_Å": 0.06, "in_the_perfect_film_in_r²SCAN": {"C_Q_MHz": 20.0, "η": 0.69}, "C_Q_MHz": {"r²SCAN": 18.3, "LAK": 18.0, "HSE06": 18.5}, "η": {"r²SCAN": 0.88, "LAK": 0.9, "HSE06": 0.92}}], "other_atoms_within_4_Å": {"columns": "the atom (and its neighbours), its distance from the defect in Å, C_Q in MHz in the perfect film in r²SCAN, the same here in r²SCAN, LAK and HSE06, and η here in r²SCAN", "rows": ["Zn 59 (3 O and 1 H, was 4 O) 1.94 -21.0 33.0 33.2 33.7 0.32", "O 75 (Ga2Zn) 2.74 5.53 5.44 5.05 5.60 0.49", "Zn 55 (4 O) 2.82 -18.0 25.6 26.1 26.1 0.64", "O 79 (InZn2) 2.84 5.16 5.24 4.95 5.40 0.44", "O 120 (InGaZn2) 2.91 -1.35 1.56 1.46 1.62 0.20", "O 99 (Ga3) 2.94 5.19 5.35 5.07 5.48 0.87", "O 80 (InGa2) 2.98 4.02 4.17 3.99 4.25 0.60", "In 9 (5 O) 3.10 -149 -141 -136 -148 0.72", "Ga 47 (4 O) 3.26 17.8 20.6 20.7 21.5 0.62", "O 88 (InGaZn2) 3.40 2.66 2.93 2.67 2.95 0.41", "O 147 (InGaZn) 3.48 4.38 4.53 4.04 4.78 0.54", "O 90 (GaZn2) 3.51 4.44 4.57 4.23 4.74 0.68", "O 130 (In2Ga) 3.81 -4.24 -4.16 -3.88 -4.30 0.90", "Ga 37 (4 O) 3.94 10.8 10.6 10.5 11.2 0.92", "Ga 25 (4 O) 3.97 35.1 34.4 34.5 35.3 0.15", "O 162 (In2Ga) 3.99 4.20 4.19 3.87 4.28 0.63"]}, "run_times": ["r²SCAN ground state, with core levels and field gradients, in VASP, 2 runs (168 atoms): 542 to 738 s each on 16 vCPUs (AMD EPYC, Intel Xeon).", "LAK ground state, with core levels and field gradients, in VASP (168 atoms): 672 s on 16 vCPUs (AMD EPYC).", "HSE06 ground state, with core levels and field gradients, in VASP (168 atoms): 3,642 s on 16 vCPUs (Intel Xeon)."]}